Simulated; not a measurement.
{"formula": "Ti2TaRh", "space_group": "P4/mmm", "property": "optical response and colour of a metal", "method": {"name": "r²SCAN", "program": "dft", "known_error": "In our tests on 21 metals, its reflectance near 633 nm missed the measured one by 4 percentage points in the median, but by 19 to 28 in copper, TiN and AuAl₂, and in an earlier test by 38 in VN."}, "notes": ["The spectrum is that of independent particles, without local fields or spin–orbit coupling. The free electrons' damping isn't calculated, but taken as 0.1 eV. The transitions between bands are smeared by 0.1 eV, and their lifetimes, which would smooth peaks and dips, are left out.", "A reflectance is a flat surface's at normal incidence, and the colour is that of its mirror reflection in daylight. They and ε are means over polarisations. The film is free-standing and has that mean ε, and the sunlight is AM1.5G. The sphere is far smaller than the wavelength, and a value for a range is a mean over photon energy. The dip is the lowest clear local minimum from 390 to 750 nm, and its place is only rough.", "The lowest plasmon is taken as the first energy at which ε₁ rises through zero with an ε₂ under 2, or under 5 if that zero is sharp. The strongest peak of energy loss can lie far higher. Over 8 eV ε₁ often grazes zero, so the plasmon can be many eV wide, and another zero could have counted. Its energy hasn't been tested against measurement."], "values": {"unscreened_plasma_energy_of_free_electrons_eV": 4.69, "least_unscreened_plasma_energy_over_polarisations_eV": 2.94, "polarisation_of_plasmon_and_onset": "across c", "lowest_plasmon_eV": 13.77, "interband_onset_eV": null, "reflectance_percent": {"450 nm": 47, "550 nm": 54, "633 nm": 59, "650 nm": 59}, "permittivity_at_633_nm": {"ε1": -3.2, "ε2": 21}, "dip_in_reflectance": {"wavelength_nm": 440, "reflectance_percent": 46}, "interband_ε2": {"0.5 eV": 72, "0.75 eV": 58, "1 eV": 48, "1.25 eV": 41, "1.5 eV": 31, "2 eV": 21, "3 eV": 18, "5 eV": 11}, "plasmonic_quality_−ε1/ε2_at_633_nm": 0.15, "colour_CIELAB": {"L*": 79, "a*": 1, "b*": 7, "C*": 7}, "sunlight_absorbed_by_an_opaque_piece_percent": 38, "daylight_through_a_10_nm_film_percent": 24, "width_of_hyperbolic_range_eV": 0.0, "absorption_of_a_small_sphere_in_water_um2_per_um3": {"400 to 700 nm": 13, "700 to 1350 nm": 3.9}, "mean_interband_ε2_from_800_to_2500_nm": 49}, "structure": {"cell": {"a": 3.094, "c": 6.684}, "sites": [["Ti", "2g", 0, 0, 0.2664], ["Ta", "1c", 0.5, 0.5, 0], ["Rh", "1d", 0.5, 0.5, 0.5]], "relaxed_in": "r²SCAN", "starting_structure": "a calculated one from the Alexandria database"}, "ground_state": {"method": "r²SCAN", "program": "dft", "energy_above_hull_meV_per_atom": 43, "magnetic_order": "none"}, "notes_on_the_results": {"notes": ["The free electrons' plasma energy is 4.69 eV (5.4 across c and 2.9 along c). The plasmon is given for light polarised across c, where the crystal conducts best. That polarisation's ε₁ first rises through zero at 2.59 eV, but with an ε₂ of 14 that is too damped to count as a plasmon. The lowest zero that is sharp, or has little loss, is the plasmon at 13.77 eV.", "Up to 8 eV, the mean ε₂ of the transitions between bands has a local peak of 22 at 3.3 eV. For light polarised across c, the ε₂ of the transitions between bands is already over 1 at 0.3 eV, the lowest energy that is looked at, so no onset is given. A clear window, in which it stays under 1 just above the plasmon, is looked for only where the plasmon lies under 5 eV.", "At 633 nm, by axis, ε is −7.7 + 20i across c and 5.8 + 23i along c. Depending on the polarisation, it reflects 62% across c and 53% along c, a contrast of 9 points.", "The absorption of a small sphere of it in water has no strong, clear peak between 0.5 and 5 eV, but rises to 45 μm² per μm³ by 5 eV. The sphere's plasmon needs ε₁ near −3.5 and a small ε₂.", "From 1.04 eV to 2.58 eV, ε₁ is negative for one polarisation and positive for another, and that is the widest of several such stretches. But to count as hyperbolic it has to be larger in size than ε₂ in both, and no such range is 0.05 eV wide. Within that stretch it comes nearest at 1.94 eV, where ε is −7.8 + 20i across c and 5.7 + 23i along c."]}, "run_times": {"this_property": ["r²SCAN single point with independent-particle optics (4 atoms, 968 k-points, 484-point k-mesh for the optics, 68 bands, k·p interpolation between the k-points): 31 s on 4 vCPUs (AMD EPYC)."]}}